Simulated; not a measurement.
{"formula": "ZnSnF4", "space_group": "P1", "property": "orbital make-up of the electronic states", "method": {"name": "r²SCAN, with Löwdin's projections of the states", "program": "our DFT code", "known_error": "In our tests on 61 crystals, our DFT code and VASP agreed within 0.05 eV on a centre and 1 point on a share nine times in ten, but another choice of orbitals often changes a share by 10 to 60% of itself, and typically moves a centre by 0.1 eV, or by 0.3 for an early metal's d and 0.7 for a metal's p."}, "notes": ["Our DFT code projects the states on free atoms' orbitals, made orthogonal by Löwdin's method, and our own script averages over energy, so counts and shares are approximate.", "A shell's centre is the mean energy of the middle 80% of its filled states, over all its element's atoms, and its marks are the means around their 10% and 90% points. Its count includes its share of the bonds, so a formally empty shell has one too.", "What a shell has below the lowest energy that is counted, as in the 2s bands of N, O and F, is left out, so its count can be short.", "In our tests against measurement (in arXiv:1505.05245 and arXiv:2007.11150), r²SCAN put the d states of Zn and Cd 1.6 to 3.2 eV too high.", "Energies are from the valence-band top, and states are counted down to −12 eV, or −17 for Zn 3d and Sn 5s. A shell may have gaps between its marks, so its centre is a mean and needn't be a level. Weight in a distant band can pull a mark far out, and the centre too.", "The shares of the highest filled and the lowest empty state are means over any states that are degenerate with them. Those within 0.3 eV can differ, since a flatter band nearby can outweigh that state.", "The rest of the states lies in shells that aren't named, such as most elements' outer s, or in no orbital, as between the atoms. Most metals' empty p shells aren't projected on, so their neighbours' counts and shares take in part of that weight.", "These states are calculated without spin–orbit coupling, which would split Sn 5p.", "The remaining notes are on the crystal's structure and ground state.", "The gap of a halide in r²SCAN is typically 25 to 35% too narrow, by our tests."], "caution": "The crystal's structure or ground state is in some doubt; see the notes after the results.", "values": {"filled_shells": {"Zn 3d": {"electrons_per_atom": 10.0, "centre_eV": -4.21, "lower_mark_eV": -5.8, "upper_mark_eV": -2.2}, "Sn 5s": {"electrons_per_atom": 1.7, "centre_eV": -3.32, "lower_mark_eV": -7.3, "upper_mark_eV": -0.3}, "Sn 5p": {"electrons_per_atom": 0.9, "centre_eV": -3.47, "lower_mark_eV": -6.0, "upper_mark_eV": -0.6}, "F 2p": {"electrons_per_atom": 5.7, "centre_eV": -4.05, "lower_mark_eV": -6.3, "upper_mark_eV": -2.2}}, "shares_within_0.3_eV_of_the_valence_band_top_percent": {"Sn 5s": 55, "F 2p": 30, "Sn 5p": 11, "Zn 3d": 2, "the rest": 2}, "shares_within_0.3_eV_of_the_conduction_band_bottom_percent": {"Sn 5p": 72, "F 2p": 11, "Sn 5s": 2, "the rest": 15}, "shares_of_the_highest_filled_state_percent": {"Sn 5s": 59, "F 2p": 28, "Sn 5p": 11, "Zn 3d": 1, "the rest": 2}, "shares_of_the_lowest_empty_state_percent": {"Sn 5p": 58, "F 2p": 7, "the rest": 34}}, "structure": {"cell": {"a": 4.977, "b": 5.552, "c": 7.033, "alpha": 108.06, "beta": 107.65, "gamma": 90.79}, "sites": [["Zn", "1a", 0, 0, 0], ["Zn", "1a", 0.4938, 0.5338, 0.9866], ["Sn", "1a", 0.2299, 0.5837, 0.3873], ["Sn", "1a", 0.7767, 0.1784, 0.5705], ["F", "1a", 0.0343, 0.9417, 0.7019], ["F", "1a", 0.1507, 0.4289, 0.7158], ["F", "1a", 0.261, 0.7843, 0.129], ["F", "1a", 0.3115, 0.3084, 0.1062], ["F", "1a", 0.6678, 0.7489, 0.8743], ["F", "1a", 0.7358, 0.2587, 0.8878], ["F", "1a", 0.8146, 0.6658, 0.273], ["F", "1a", 0.9926, 0.2081, 0.2996]], "relaxed_in": "r²SCAN", "starting_structure": "a calculated one from the Alexandria database"}, "ground_state": {"method": "r²SCAN", "program": "our DFT code", "energy_above_hull_meV_per_atom": 35, "magnetic_order": "none"}, "notes_on_the_results": {"notes": ["The remaining notes are on the crystal's structure and ground state.", "Another structure of this formula, one from Alexandria in space group P-1, lies 16 meV per atom below the crystal."]}, "run_times": {"this_property": ["Our DFT code, r²SCAN single point with density of states (12 atoms, 120 k-points, 1,188-point k-mesh for the density of states): 49 s on 16 vCPUs (AMD EPYC)."]}}